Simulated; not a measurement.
{"formula": "TiSi2O6", "space_group": "C2/c", "property": "surface energy and band edges", "of": {"face": "(1 0 0)", "terminations": ["2 O, with Si at 0.55 Å beneath it as cut", "O, with Ti at 1.05 Å beneath it as cut"]}, "method": {"name": "r²SCAN on a slab, with HSE06 for the band edges that are marked so", "program": "dft", "known_error": "In our tests on ten faces, ionisation energies were on average 0.4 eV off in HSE06 and 0.8 in r²SCAN, and up to 1.1 and 1.7 too low (MgO), and seven faces' affinities 0.3 and 0.4 eV off on average, and up to 0.9 and 1.2; the surface energy is untested."}, "notes": ["The band edges are the crystal's own, and leave out the face's states in the gap, which either side may hold.", "The cut breaks 4.3 Si–O (1.65 Å) and 4.3 Ti–O (1.82 Å) bonds per nm², for the two new faces together.", "The slab's two sides differ, so its energy and stress are their means, and any pair of numbers is in the order of the terminations.", "The slab is bare and stoichiometric. A learned potential (PET-OMat) chose its cut and starting positions, from which r²SCAN relaxed it, with its middle held. A reconstruction may have been missed.", "The remaining notes are on the crystal's structure and ground state.", "In a wide-gap oxide of Ti, V, Nb, Ta, Mo or W, the gap in r²SCAN is typically 0 to 15% below the measured edge of absorption, by our tests."], "caution": "Some of these results are doubtful; see the notes after them.", "structure": {"cell": {"a": 9.615, "b": 8.729, "c": 5.312, "beta": 109.93}, "sites": [["Ti", "4e", 0, 0.1083, 0.25], ["Si", "8f", 0.2017, 0.4164, 0.2499], ["O", "8f", 0.1166, 0.0697, 0.6332], ["O", "8f", 0.1397, 0.2422, 0.2226], ["O", "8f", 0.1419, 0.4931, 0.9574]], "relaxed_in": "r²SCAN", "starting_structure": "a calculated one from the Materials Project", "slab": {"atoms": 90, "thickness_A": 22.6, "surface_cell": {"a": 5.31, "b": 8.73, "gamma": 90.0}}}, "values": {"mean_surface_energy_J_per_m2": 0.7, "ionisation_energy_eV": [8.4, 8.39], "electron_affinity_eV": [4.52, 4.51], "ionisation_energy_hse06_eV": [9.28, 9.22], "electron_affinity_hse06_eV": [4.06, 4.0], "filled_surface_states_above_valence_top_eV": 0.39, "mean_tensile_surface_stress_averaged_over_directions_N_per_m": 0.2, "outer_atoms_move_out_from_slab_middle_A": [{"O": {"least": 0.18, "greatest": 0.48}}, {"O": -0.11}]}, "ground_state": {"method": "r²SCAN", "program": "dft", "energy_above_hull_meV_per_atom": 24, "magnetic_order": "none"}, "notes_on_the_results": {"notes": ["Relaxing forms new Si–O bonds of 1.63 Å in place of severed ones.", "It moves O atoms by up to 2.3 Å, so the values are of a face that has rearranged, and may no longer end as it was cut.", "The surface energy isn't converged with thickness: a thinner slab gives 0.76 J/m².", "Another cut of this face gives 0.8 J/m²."]}, "run_times": {"this_property": ["The learned potential PET-OMat, first guess at the structure, which DFT may not use (18 atoms): 9 s on 4 vCPUs (Intel Xeon).", "The learned potential PET-OMat, screening and relaxations of candidate slabs, 3 runs (at most 128 atoms): from 94 s (1 face) to 24 min (14 faces) on 16 vCPUs (Intel Xeon), summing to 29 min.", "r²SCAN relaxation in a fixed cell, 2 runs (cell with vacuum, 6 steps): 34 s (36 atoms, 12 k-points) and 53 s (54 atoms, 8 k-points) on 4 vCPUs.", "r²SCAN single point, 4 runs: from 7 s (18 atoms, 4×4×4 k-mesh) to 2.2 min (36 atoms, 16 k-points, cell with vacuum) on 4 vCPUs, summing to 4.3 min.", "r²SCAN relaxation in a fixed cell, 6 runs (cell with vacuum): from 17 s (54 atoms, 9 k-points, 6 steps) to 68 s (90 atoms, 8 k-points, 10 steps) on 16 vCPUs, summing to 3.4 min.", "r²SCAN single point, 9 runs (cell with vacuum): from 10 s (54 atoms, 4 k-points) to 48 s (90 atoms, 12 k-points) on 16 vCPUs (Intel Xeon), summing to 4.0 min.", "r²SCAN single point, 3 runs: from 23 s (18 atoms, 72 k-points) to 39 s (54 atoms, 6 k-points, cell with vacuum) on 4 vCPUs (Intel Xeon), summing to 92 s.", "r²SCAN single point with band energies, 4 runs (cell with vacuum): from 37 s (54 atoms, 16 k-points, bands at 29 k-points) to 95 s (90 atoms, 12 k-points, bands at 22 k-points) on 16 vCPUs (Intel Xeon), summing to 4.2 min.", "r²SCAN single point with band energies, 2 runs (18 atoms, bands at 1 k-point): 10 s (30 k-points) and 13 s (36 k-points) on 4 vCPUs (Intel Xeon).", "HSE06 single point with band energies (18 atoms, 30 k-points, bands at 3 k-points): 20 s on 16 vCPUs (AMD EPYC).", "HSE06 single point, 4 runs (cell with vacuum): from 24 s (36 atoms, 6 k-points) to 77 s (54 atoms, 6 k-points) on 16 vCPUs (Intel Xeon), summing to 3.2 min.", "Together these used 12 vCPU-hours.", "These runs were for 4 cuts of its faces together."]}}